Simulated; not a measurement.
{"formula": "TiNbRhAu", "space_group": "P4mm", "property": "Bader charges", "method": {"name": "r²SCAN, with Bader's analysis of the density", "program": "our DFT code", "known_error": "In our tests on over 100 crystals, our DFT code's and VASP's mean charges of an element differed by 0.01 e in the median, and by about 0.3 e at most, in perchlorates, where our DFT code's match a calculation with all the electrons."}, "notes": ["A Bader charge is not an oxidation state: in a salt it's usually smaller, and in an alloy it also counts how the atoms share the space.", "Our own script averages the atoms' charges, and gives any maximum of the density on a bond between two like atoms of a non-metal or metalloid to those atoms.", "Electrons between the atoms, as in an electride, count as an atom's unless the density has a maximum there.", "The values leave out spin–orbit coupling."], "caution": "The crystal's structure or ground state is in some doubt; see the notes after the results.", "structure": {"cell": {"a": 2.865, "c": 7.861}, "sites": [["Ti", "1a", 0, 0, 0], ["Nb", "1a", 0, 0, 0.4643], ["Rh", "1b", 0.5, 0.5, 0.2207], ["Au", "1b", 0.5, 0.5, 0.7373]], "relaxed_in": "r²SCAN", "starting_structure": "a calculated one from the Alexandria database"}, "values": {"mean_charges_e": {"Ti": 1.34, "Nb": 0.99, "Rh": -1.26, "Au": -1.07}, "mean_basin_volumes_Å3": {"Ti": 10.3, "Nb": 14.3, "Rh": 18.7, "Au": 21.2}}, "ground_state": {"method": "r²SCAN", "program": "our DFT code", "energy_above_hull_meV_per_atom": 92, "magnetic_order": "ferromagnetic", "kind_of_order_is_decided_in_this_method": false}, "notes_on_the_results": {"notes": ["The remaining notes are on the crystal's structure and ground state.", "The magnetic order is undecided, since the lowest states are too close to rank with confidence. DFT often gives a metal weak moments that the real one lacks, so this one's may not be real."]}, "run_times": {"this_property": ["Our DFT code, r²SCAN single point with Bader charges (4 atoms, 3,456 k-points, spin-polarised): 81 s on 4 vCPUs (AMD EPYC)."]}}